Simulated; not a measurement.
{"step": "Ni(C2H5)Cl* → NiCl* + C2H5*", "face": "NiAl(100)", "about": "Part of a network of reactions for the thermal atomic layer deposition of NiAl on itself. The slab was cut from the crystal at rev-vdW-DF2's lattice (a = 2.881 Å), and is 8.6 Å thick, with its lowest 57% of atoms held and Al outermost. In rev-vdW-DF2 its surface energy is 26% above that of the lowest face that was tried, (110), at chemical potentials midway between those of the film's equilibria with its two neighbouring solids. In rev-vdW-DF2's tests of this slab with Cl, CO and an adatom, a finer k-mesh than the energies' moved an energy of adsorption by up to 0.02 eV (1.4%), a wider cell (where the site was the same) by 0.007 eV (0.4%), and more held layers by 0.03 eV (1.9%), where the percentages are of those energies' mean size.", "method": "Plane-wave PAW DFT in our DFT code. rev-vdW-DF2 made the structures and vibrations, from starts that learned potentials proposed, and r²SCAN+rVV10, optB88-vdW and RPBE are single points on those structures. optB88-vdW is close kin to rev-vdW-DF2, so their agreement shows little, and RPBE has no dispersion, so it binds large fragments too weakly. A star marks what is adsorbed. Each fragment is alone in its cell on a clean face, where a film that grows is crowded and rough. Energies are electronic, with no zero-point energy unless they say so. The slab is Al48Ni36, with its lowest 48 atoms held, in a cell of 1.00 nm² by 25 Å, with a dipole correction. Its k-mesh is 2×2 shifted for structures and 3×3 shifted for energies, which are extrapolated from a Gaussian smearing of 0.2 eV. Each energy had a search for lower electronic states. rev-vdW-DF2's also tested for a magnet, and the other methods have spin only where it found one. Wavenumbers are with the slab held still, so by the reduced mass the stretch of a bond to one of its atoms is too low, by up to about half where that atom is much the lighter. Reactants and products are each at their lowest found, and apart, from runs that aren't among those timed here. Atoms count as bonded within 1.22 times the sum of their covalent radii plus 0.1 Å, and hollows of different stacking aren't told apart.", "search": "The learned potential PET-MAD began 18 scans and 40 guesses with the bonds half made, and refined the lowest, which it also tried at 24 other places. Another learned potential climbed from 32 copies of the lowest tops. DFT tried 3 of the lowest paths, and a lower one may exist. Moves between sites and conformers are taken to be faster than the step. One calculator jumped between all these structures, which is the likely cause of any warning on its trajectory's energy.", "known_errors": ["Against 15 barriers of small molecules on Ru, Rh, Ir and NiAl, derived from measurements (three are those of functionals that match molecular beams, one of them RPBE), the mean absolute error was 0.41 eV (46% of the mean size) in rev-vdW-DF2, 0.50 (55%) in r²SCAN+rVV10, 0.35 (39%) in optB88-vdW and 0.16 (18%) in RPBE. On average rev-vdW-DF2 put the 7 from the gas 0.56 eV (77%) too low, the 5 splittings on the surface 0.29 eV (31%) too low and the 3 recombinations 0.28 eV (22%) too high. In rev-vdW-DF2, 29 differences between them of over 0.2 eV (0.87 on average) were 58% off, and 86% had the right sign. So rev-vdW-DF2 missed our pass mark (0.2 eV and 25%, with differences under 50% off and 85% right in sign). RPBE met it. Trends between faces are barely tested. No measured case had a halogen, a precursor or a large ligand, or was on Mo or a silicide.", "In all 26 whole reactions that were checked against tabulated enthalpies (of metal halides, carbonyls and RuO₄), all four methods put the way from the gaseous precursor to the film too far uphill, by a mean 1.6 to 1.9 eV a molecule (47% to 57% of the mean size). Their spread doesn't show this error, and how it's shared among the steps is unknown.", "A random 162 steps were searched again on PET-MAD alone, about three times as hard and from another seed. In rev-vdW-DF2 its top was over 0.1 eV lower (about 14% of a typical barrier) in 24, and that much higher in 11. Only 10 of the lower ones were converged saddles that lead to the products, and those were at most 0.5 eV lower.", "As a test of the program alone, VASP made r²SCAN+rVV10 single points on the same structures for 1099 steps of smaller fragments without spin. Its barriers differed from our DFT code's by a mean 0.004 eV (0.6% of their mean size), and by at most 0.03."], "outcome": "The top is a saddle that was converged on DFT's forces, with a negative curvature along its mode. DFT relaxations from its two sides gave the structures before and after it. Those could stop at 0.05 eV/Å, so either may be a shelf and no true minimum.", "top_above_the_reactants_eV": {"rev-vdW-DF2": 0.51, "r²SCAN+rVV10": 0.59, "optB88-vdW": 0.5, "RPBE": 0.47, "range": "0.12 eV, 23% of their mean size (0.09 eV without RPBE)"}, "reaction_energy_eV": {"rev-vdW-DF2": -0.16, "r²SCAN+rVV10": -0.04, "optB88-vdW": -0.21, "RPBE": -0.31, "range": "0.27 eV, 150% of their mean size (0.17 eV without RPBE)", "signs": "agree"}, "rates": {"about": "By transition-state theory, at kT/h over the highest in free energy of the top and the two sides, with no tunnelling, diffusion or count of equivalent paths. Where two fragments meet, a constant is per site, and is to be multiplied by both coverages. The adsorbate's atoms vibrate harmonically on a rigid slab, with imaginary modes and those under 50 cm⁻¹ raised to that, which understates the entropy of what is loosely bound.", "°C": [200, 300, 400], "forward": {"rev-vdW-DF2_zero_point_change_to_the_top_eV": -0.04, "rev-vdW-DF2_prefactor_over_the_top_at_300_°C_per_s": "1.4e+13", "log10_rate_constant_per_s": {"rev-vdW-DF2": [8.1, 9.0, 9.7], "r²SCAN+rVV10": [7.3, 8.4, 9.1], "optB88-vdW": [8.2, 9.1, 9.7], "RPBE": [8.6, 9.4, 10.0], "range": [1.3, 1.0, 0.9], "range_without_RPBE": [0.9, 0.7, 0.6]}}, "backward": {"rev-vdW-DF2_zero_point_change_to_the_top_eV": -0.04, "rev-vdW-DF2_prefactor_over_the_top_at_300_°C_per_s": "2.2e+12", "log10_rate_constant_per_s": {"rev-vdW-DF2": [5.6, 6.8, 7.7], "r²SCAN+rVV10": [6.0, 7.2, 8.0], "optB88-vdW": [5.2, 6.5, 7.4], "RPBE": [4.4, 5.8, 6.8], "range": [1.6, 1.4, 1.2], "range_without_RPBE": [0.8, 0.7, 0.6]}}}, "in_rev-vdW-DF2": {"apart": {"Ni(C2H5)Cl*": "Ni to 4 Al and 1 Ni; C to 1 Al; Cl to 1 Al", "NiCl*": "Ni to 4 Al and 1 Ni; Cl to 1 Al", "C2H5*": "C to 1 Al"}, "along_the_path": {"before": {"eV_against_the_top_on_the_structures_mesh": -0.51, "parting_Ni1–C2_Å": 2.22, "bonded": "Ni to 4 Al and 1 Ni; C to 1 Al; Cl to 1 Al"}, "top": {"eV_against_the_top_on_the_structures_mesh": 0.0, "parting_Ni1–C2_Å": 3.43, "bonded": "Ni to 4 Al and 1 Ni; C to 2 Al; Cl to 1 Al"}, "after": {"eV_against_the_top_on_the_structures_mesh": -0.61, "parting_Ni1–C2_Å": 4.71, "bonded": "Ni to 4 Al and 1 Ni; C to 1 Al; Cl to 1 Al"}}, "at_the_top": {"bonds_to_the_slab_Å": {"Ni1–Al(s)": [2.36, 2.37, 2.41, 2.47], "Ni1–Ni(s)": [2.68], "C2–Al(s)": [2.21, 2.31], "Cl9–Al(s)": [2.35]}, "own_bonds_Å": {"C2–H3": 1.13, "C2–H4": 1.11, "C2–C5": 1.53, "C5–H6": 1.1, "C5–H7": 1.1, "C5–H8": 1.1, "Ni1–Cl9": 2.24}, "bader_charge_e": -2.8, "bader_charges_e": {"Ni1": -1.26, "C2": -0.79, "H3": -0.05, "H4": 0.02, "C5": 0.02, "H6": 0.01, "H7": -0.0, "H8": -0.03, "Cl9": -0.73}, "work_function_eV": {"clean": 4.22, "with_it": 4.21}, "d_band_centre_of_the_bonded_atoms_when_clean_eV": -1.98, "largest_move_of_a_slab_atom_Å": 0.19, "wavenumbers_cm-1": "99i 64 103 112 119 140 147 160 176 229 294 310 381 858 932 986 1148 1179 1341 1359 1419 1435 2701 2887 2897 2956 2980", "structure_Å": "Ni1 0.00 0.00 1.29; C2 -1.71 2.91 1.89; H3 -2.78 3.21 2.07; H4 -1.77 1.86 2.23; C5 -0.82 3.75 2.81; H6 -1.19 3.77 3.84; H7 0.21 3.35 2.84; H8 -0.75 4.80 2.47; Cl9 1.86 0.45 2.46; Ni(s) 0.05 0.09 -1.39; Al(s) -0.51 2.10 0.09; Al(s) 2.05 0.48 0.12; Al(s) -1.97 -0.38 0.04; Al(s) 0.37 -1.97 0.02; Al(s) -2.64 3.60 0.01"}}, "run_times": ["a search for a fragment's poses with the learned potential PET-MAD (93 atoms): 633 s on 16 vCPUs (Intel Xeon).", "a search for a step's saddles with the learned potential PET-MAD (93 atoms): 1,610 s on 16 vCPUs (AMD EPYC).", "rev-vdW-DF2 search for a saddle and its ends in our DFT code, with the learned potential PET-MAD choosing the steps, 2 runs (93 atoms): 261 to 713 s each on 16 vCPUs (AMD EPYC, Intel Xeon).", "rev-vdW-DF2 relaxation of a slab in our DFT code (84 atoms): 53 s on 16 vCPUs (Intel Xeon).", "rev-vdW-DF2 single point on a slab in our DFT code, with a search for lower electronic states, 3 runs (84 to 93 atoms): 25 to 516 s each on 16 vCPUs (AMD EPYC, Intel Xeon).", "r²SCAN+rVV10 single point on a slab in our DFT code, with a search for lower electronic states, 2 runs (84 to 93 atoms): 214 to 332 s each on 16 vCPUs (AMD EPYC, Intel Xeon).", "optB88-vdW single point on a slab in our DFT code, with a search for lower electronic states, 2 runs (84 to 93 atoms): 37 to 40 s each on 16 vCPUs (AMD EPYC).", "RPBE single point on a slab in our DFT code, with a search for lower electronic states, 2 runs (84 to 93 atoms): 58 to 87 s each on 16 vCPUs (Intel Xeon).", "searches for saddles and their ends with a learned potential, and not DFT (93 atoms): 26 s on one shared H100.", "rev-vdW-DF2 force constants of an adsorbate by finite differences in our DFT code, 2 runs (93 atoms): 266 to 289 s each on 16 vCPUs (AMD EPYC)."]}